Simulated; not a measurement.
{"fragment": "RhCl3", "formula": "RhCl3", "covered_by": "H*, 12 in the cell, or 11.9 a nm²", "face": "Rh(111)", "about": "Part of a network of reactions for the thermal atomic layer deposition of Rh on itself. The slab was cut from the crystal at rev-vdW-DF2's lattice (a = 3.811 Å), and is 6.6 Å thick, with its lowest 50% of atoms held. In rev-vdW-DF2's tests of this slab with Cl, CO and an adatom, a finer k-mesh than the energies' moved an energy of adsorption by up to 0.01 eV (0.6%), a wider cell (where the site was the same) by 0.04 eV (2.1%), and more held layers by 0.06 eV (3.0%), where the percentages are of those energies' mean size. The clean slab has no moment in rev-vdW-DF2, but r²SCAN+rVV10 has a magnetic state that is 3 meV an atom lower, which isn't used.", "method": "Plane-wave PAW DFT in our DFT code. rev-vdW-DF2 made the structures and vibrations, from starts that learned potentials proposed, and r²SCAN+rVV10, optB88-vdW and RPBE are single points on those structures. optB88-vdW is close kin to rev-vdW-DF2, so their agreement shows little. RPBE has no dispersion, so it binds large fragments too weakly, to the slab and to each other. A star marks what is adsorbed. Energies are electronic, with no zero-point energy unless they say so. PET-MAD ran with D3 dispersion. The slab is Rh64, with its lowest 32 atoms held, in a cell of 1.01 nm² by 25 Å, with a dipole correction. Its k-mesh is 2×2 shifted for structures and 3×3 shifted for energies, which are extrapolated from a Gaussian smearing of 0.2 eV. Each energy had a search for lower electronic states. rev-vdW-DF2's also tested for a magnet, and the other methods have spin only where it found one. In a bond or a structure the slab's atoms are marked (s) and the layer's (l), and z is from the slab's highest atom under the layer alone. Atoms count as bonded within 1.22 times the sum of their covalent radii plus 0.1 Å, and hollows of different stacking aren't told apart. Wavenumbers are with the slab held still, so by the reduced mass the stretch of a bond to one of its atoms is too low, by up to about half where that atom is much the lighter. The layer is held still too, so the stretch of a heavy atom's bond to one of its light atoms can be several times too low. The layer's copies are spectators, and whatever the equation names is added to them. Every structure has that same count, which stay whole on the slab but are arranged anew, and its energy is taken against the layer alone, as its own search arranged it, which needn't be the lowest way. What is added can squeeze the spectators into the rest of a small cell, which can cost more than on a wide face at this coverage. Only a metal atom that is added, bare or in a complex, may bond to spectators, and not if one of its ligands is their like. Any other bond to one counts as another species, and so as another step. Whether such a layer would form, or last at a process's temperature, isn't tested here.", "the_layer_alone_in_rev-vdW-DF2": {"copies_by_their_bonds": {"H to 3 Rh": 12}}, "known_errors": ["Against 9 binding energies of H, O and small molecules on Ru, Rh and Ir, derived from measurements, the mean absolute error was 0.33 eV (29% of the mean size) in rev-vdW-DF2, 0.49 (43%) in r²SCAN+rVV10, 0.33 (29%) in optB88-vdW and 0.29 (25%) in RPBE. In rev-vdW-DF2, all of them were too strong. RPBE's error is mostly that of NH₃ and two alkanes, which it binds too weakly or not at all. In rev-vdW-DF2, 7 differences between them of over 0.2 eV (0.61 on average) were 25% off, and 100% had the right sign. So rev-vdW-DF2 missed our pass mark (0.2 eV and 25%, with differences under 50% off and 85% right in sign). Trends between faces are barely tested. No measured case had a halogen, a precursor or a large ligand, or was on Mo or a compound.", "In all 26 whole reactions that were checked against tabulated enthalpies (of metal halides, carbonyls and RuO₄), all four methods put the way from the gaseous precursor to the film too far uphill, by a mean 1.6 to 1.9 eV a molecule (47% to 57% of the mean size). Their spread doesn't show this error, and how it's shared among the steps is unknown.", "That check is of clean faces. Among spectators only two values were checked, water's binding among O on Ru and CO's barrier to burning among O on Rh (with 0.44 of a layer, against the measured 0.5), and the mean absolute error was 0.18 eV (20% of the mean size) in rev-vdW-DF2, 0.33 (37%) in r²SCAN+rVV10, 0.18 (21%) in optB88-vdW and 0.27 (30%) in RPBE. These are too few for a pass.", "A lower arrangement may exist. A fragment that is no step's reactant has seldom had such a start.", "Of 161 random states and tops on covered faces, a search twice as long from another seed found one lower by over 0.1 eV for 29 (18%), by 1.12 eV at most, and only a higher one for 25. It found one for 1 of the 2 that had none.", "In 14 random cases with no spin in the narrower cells, VASP's r²SCAN+rVV10 gave the saddles' heights over their two ends within 0.008 eV of this program's on average (1.0% of their mean size), and 0.04 eV at worst."], "search": "The learned potential PET-MAD relaxed 56 starts, and then 32 changes to the lowest. The starts brought the free molecule down onto the layer or into a hole in it, or took its poses from the clean face, so a lower form may lie behind a barrier. Some were set aside, as it broke up (2 starts). Another learned potential relaxed the lowest again. DFT relaxed 6 of the proposed structures. The given state is from one that was taken from the path of a step.", "reaction": "RhCl3(g) → RhCl3*", "its_energy_eV": {"covered": {"rev-vdW-DF2": -3.78, "r²SCAN+rVV10": -4.06, "optB88-vdW": -3.74, "RPBE": -1.86, "range": "2.20 eV, 65% of their mean size (0.32 eV without RPBE)", "signs": "agree"}, "clean": {"rev-vdW-DF2": -4.92, "r²SCAN+rVV10": -5.32, "optB88-vdW": -4.88, "RPBE": -3.1}}, "rise_from_the_clean_face_eV": {"rev-vdW-DF2": 1.14, "r²SCAN+rVV10": 1.26, "optB88-vdW": 1.14, "RPBE": 1.24, "range": "0.12 eV, 10% of their mean size (0.12 eV without RPBE)", "signs": "agree"}, "entrance": "PET-MAD pressed the molecule through the layer onto the slab and lifted it off in several ways, and DFT relaxed only the highest point of the lowest one or two, with the height of its centre held and springs that keep its bonds from stretching far, which can raise it. A point whose layer then moved by over 0.8 Å is passed over, so the easiest way in may be lower. It lay 2.4 Å from the slab, and at -1.82 eV against the free molecule in rev-vdW-DF2. So no clear barrier over the gas was seen, but the potential may hide one further in.", "in_rev-vdW-DF2": {"bonded": "Rh to 3 Rh; Cl to 1 Rh (×3)", "bonded_on_the_clean_face": "Rh to 3 Rh; Cl to 1 Rh (×3)", "bonds_to_the_slab_Å": {"Rh1–Rh(s)": [2.56, 2.59, 2.66], "Cl2–Rh(s)": [2.44], "Cl3–Rh(s)": [2.52], "Cl4–Rh(s)": [2.5]}, "own_bonds_Å": {"Rh1–Cl2": 2.34, "Rh1–Cl3": 2.38, "Rh1–Cl4": 2.32}, "bader_charge_e": -0.63, "bader_charges_e": {"Rh1": 0.47, "Cl2": -0.36, "Cl3": -0.37, "Cl4": -0.36}, "work_function_eV": {"the_layer_alone": 5.45, "with_it": 5.71}, "wavenumbers_cm-1": "65 84 87 91 97 148 155 166 182 226 239 270", "to_the_nearest_spectators_Å": ["Cl4–H(l) 2.66", "Cl3–H(l) 2.71", "Cl3–H(l) 2.72"], "structure_Å": "Rh1 0.00 0.00 2.02; Cl2 -2.19 0.77 2.35; Cl3 0.09 -2.33 2.52; Cl4 2.10 0.87 2.47; Rh(s) -1.23 -0.84 -0.10; Rh(s) 1.40 -0.83 -0.08; Rh(s) 0.09 1.47 -0.07; Rh(s) -2.61 1.44 0.05; Rh(s) 0.09 -3.15 0.15; Rh(s) 2.77 1.45 0.13; H(l) 4.28 0.65 0.96; H(l) -1.32 -4.04 0.97; H(l) 1.52 -4.04 0.97"}, "doubts": ["Some of these results are doubtful; see the notes after them."], "notes_on_the_results": {"doubts": ["In rev-vdW-DF2 2 of 5 starts of RhCl3* on the clean face didn't stay as they were. The lowest of those became RhCl2* + Cl*, 0.22 eV below the given state, which may be short-lived.", "On PET-MAD 87 of 112 starts of RhCl3* on the clean face broke up, so it may split as it lands. Its state is only the lowest that stayed whole."]}, "run_times": ["a search for a fragment's layers with the learned potential PET-MAD (88 atoms): 686 s on 16 vCPUs (AMD EPYC).", "anneals by molecular dynamics, and relaxations with a learned potential, and not DFT (76 atoms): 61 s on one shared H100.", "relaxations with a learned potential, and not DFT, 2 runs (76 to 80 atoms): 1 to 2 s each on one shared H100.", "rev-vdW-DF2 relaxation of a slab in our DFT code, 10 runs (76 to 80 atoms): 27 to 231 s each on 16 vCPUs (AMD EPYC, Intel Xeon).", "rev-vdW-DF2 single point on a slab in our DFT code, with a search for lower electronic states, 6 runs (76 to 80 atoms): 24 to 1,042 s each on 16 vCPUs (AMD EPYC, Intel Xeon).", "a search for a fragment's poses with the learned potential PET-MAD (68 atoms): 788 s on 16 vCPUs (AMD EPYC).", "a search for a fragment's poses among spectators with the learned potential PET-MAD (80 atoms): 565 s on 16 vCPUs (AMD EPYC).", "r²SCAN+rVV10 single point on a slab in our DFT code, with a search for lower electronic states, 3 runs (76 to 80 atoms): 164 to 284 s each on 16 vCPUs (AMD EPYC, Intel Xeon).", "optB88-vdW single point on a slab in our DFT code, with a search for lower electronic states, 3 runs (76 to 80 atoms): 99 to 495 s each on 16 vCPUs (Intel Xeon).", "RPBE single point on a slab in our DFT code, with a search for lower electronic states, 3 runs (76 to 80 atoms): 37 to 153 s each on 16 vCPUs (AMD EPYC, Intel Xeon).", "rev-vdW-DF2 force constants of an adsorbate by finite differences in our DFT code (80 atoms): 976 s on 16 vCPUs (Intel Xeon).", "rev-vdW-DF2 relaxation with a molecule's height held in our DFT code, with the learned potential PET-MAD choosing the steps (80 atoms): 307 s on 16 vCPUs (Intel Xeon)."]}